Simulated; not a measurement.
{"molecule": "1,4-C6H4F2", "what": "The cross section and rate for the ionisation of 1,4-difluorobenzene by electrons, with its polarisability, in the gas", "formula": "C6H4F2", "smiles": "Fc1ccc(F)cc1", "about": "Each species is calculated as one molecule in vacuum, in its lowest form found. Molecules are chosen to fill series, and some have never been made.", "series": ["The ions of fluorobenzenes, in the gas"], "method": {"structure": "The lowest form found of the neutral, a singlet, from starts that the learned potential OrbMol-v2 proposed. It was relaxed in ωB97X-D3(BJ), in PySCF.", "cross_section": "The binary-encounter-Bethe (BEB) model of Kim and Rudd (Phys. Rev. A 50, 3954), a formula with no fitted constant, on the binding and kinetic energies of Hartree–Fock orbitals from PySCF 2.15.1. Those are in def2-TZVP. The level with the largest share (99%) of the orbital that ωB97X-D3(BJ)'s ion lacks is moved to ωB97M-V's vertical ionisation energy, as is any that lies above that, and the others keep Hartree–Fock's energies, which are often too deep. The rates depend strongly on those levels, so they're rougher than the peak. It's the total over all the ions that a collision gives, but leaves out excitation followed by autoionisation. Orbitals of like energies are listed together.", "on_G₀W₀'s_levels": "The same sum, on ωB97X-D3(BJ)'s orbitals in that basis, with their binding energies from PySCF's G₀W₀ (density-fitted, by analytic continuation), and with no level moved. Each estimates a band of the photoelectron spectrum, without spin–orbit coupling, though beyond about 20 eV a real band often breaks up into satellites. Levels that DFT puts deeper than 40 eV only keep DFT's energies, and are marked so. A level's make-up is Löwdin's, in the free atoms' orbitals.", "dipole_and_polarisability": "ωB97M-V without its VV10 term, in PySCF, with all electrons in x2c-TZVPPall and diffuse functions. The polarisability is the electronic part alone, from the dipole in small static fields."}, "checks_against_measurements": ["On 13 measured peak cross sections of main-group molecules (etchants, CO2 and halides of Si, Ga, Ge and Sn), BEB on Hartree–Fock's levels is off by a mean of 1.54 Å² (20.6%), and it misses the limits that were set beforehand (20% in values, 50% in their differences, and 85% of those with the right sign). Its mean signed error is -9.8%, and its largest is 3.71 Å². Its differences between related molecules are 38% off, and 10 of the 11 that are clearly not zero have the right sign. On those 13, BEB on G₀W₀'s levels is off by 22.7%, and misses the limits too. On 7 more (alcohols, oxides of nitrogen and C2H2), which are too few to judge, the two are off by 12.5% and 20.6%, or 16.1% and 19.5% with a rough value for SiMe4.", "The rates, and the cross sections away from the peak, aren't checked.", "On 240 measured photoelectron bands up to 20 eV, of 50 small closed-shell molecules with no metal (matched in order), G₀W₀ is off by a mean of 0.24 eV (1.6%) and at most 1.0 eV, which passes the limit of 3% that was set beforehand. On 58 measured first bands of closed shells, many with heavy atoms, G₀W₀ is off by a mean of 0.15 eV (1.3%) and at most 0.5 eV, which passes the limit of 3% that was set beforehand. Radicals' aren't checked.", "On 16 measured polarisabilities (of hydrides, halides, three metallocenes and OsO4), ωB97M-V is off by a mean of 0.31 Å³ (3.6%), which passes the limit of 6% that was set beforehand, as do its trends. Its mean signed error is -2.2%, and its largest is 0.93 Å³. Its differences between related molecules are 11% off, and 23 of the 23 that are clearly not zero have the right sign."], "vertical_ionisation_energy_eV": {"ωB97M-V": 9.24, "PBE0-D3(BJ)": 9.2, "r²SCAN-D4": 9.08, "B2GP-PLYP-D3(BJ)": 9.31, "CCSD(T)": 9.42}, "Hartree–Fock_orbitals_[binding_eV,kinetic_eV,electrons]": [[9.4, 39.7, 2, "moved to the ionisation energy"], [10.0, 28.3, 2], [14.1, 35.0, 2], [14.2, 43.9, 2], [16.0, 66.2, 2], [16.2, 49.2, 2], [16.9, 34.8, 2], [17.5, 36.6, 2], [18.1, 79.5, 2], [19.0, 76.3, 4], [20.1, 60.2, 2], [20.4, 72.3, 2], [20.6, 43.9, 2], [23.3, 59.9, 2], [24.1, 41.9, 2], [28.1, 53.7, 2], [28.6, 42.8, 2], [32.2, 42.8, 2], [44.3, 100.2, 4], [307.0, 435.9, 12], [716.0, 1013.4, 4]], "BEB_cross_section_Å²": {"10 eV": 0.105, "12 eV": 0.674, "15 eV": 1.54, "20 eV": 3.47, "30 eV": 7.34, "50 eV": 11.2, "70 eV": 12.5, "100 eV": 12.6, "200 eV": 10.6, "500 eV": 6.55, "1000 eV": 4.05}, "its_peak": {"eV": 88, "Å²": 12.7}, "BEB_rate_coefficient_for_Maxwellian_electrons_m³_per_s": {"kT = 2 eV": {"value": 3.1e-16, "with_the_methods'_highest_and_lowest_ionisation_energies": [2.9e-16, 3.3e-16]}, "kT = 3 eV": {"value": 2.2e-15, "with_the_methods'_highest_and_lowest_ionisation_energies": [2.2e-15, 2.3e-15]}, "kT = 5 eV": {"value": 1.4e-14, "with_the_methods'_highest_and_lowest_ionisation_energies": [1.4e-14, 1.4e-14]}, "kT = 10 eV": {"value": 7.5e-14, "with_the_methods'_highest_and_lowest_ionisation_energies": [7.4e-14, 7.6e-14]}}, "on_G₀W₀'s_levels": {"G₀W₀_levels_[binding_eV,kinetic_eV,electrons,make-up]": [[9.3, 47.0, 2, "79% C 2p"], [10.1, 30.3, 2, "98% C 2p"], [12.9, 49.6, 4, "60% C 2p, 26% F 2p"], [14.0, 77.4, 2, "66% F 2p, 29% C 2p"], [14.8, 52.2, 2, "64% C 2p, 20% F 2p"], [15.5, 33.9, 2, "71% C 2p, 24% H 1s"], [15.7, 74.4, 2, "73% F 2p"], [16.0, 37.9, 2, "54% C 2p, 29% H 1s"], [16.4, 73.7, 2, "80% F 2p, 20% C 2p"], [16.5, 62.2, 2, "62% F 2p, 36% C 2p"], [17.6, 51.6, 2, "65% C 2p, 30% F 2p"], [18.4, 74.4, 2, "63% F 2p"], [18.7, 45.2, 2, "46% C 2p, 26% F 2p"], [20.6, 60.2, 2, "33% C 2p, 30% F 2p"], [21.1, 41.6, 2, "53% C 2p, 27% C 2s"], [24.1, 55.9, 2, "51% C 2s, 27% C 2p"], [24.5, 43.6, 2, "58% C 2s, 29% C 2p"], [27.3, 43.7, 2, "65% C 2s, 23% C 2p"], [38.1, 99.6, 4, "77% F 2s"], [280.9, 435.4, 12, "99% C 1s", "DFT's"], [674.2, 1012.8, 4, "100% F 1s", "DFT's"]], "BEB_cross_section_Å²": {"10 eV": 0.0833, "12 eV": 0.603, "15 eV": 1.6, "20 eV": 4.16, "30 eV": 8.69, "50 eV": 13.0, "70 eV": 14.3, "100 eV": 14.4, "200 eV": 12.0, "500 eV": 7.36, "1000 eV": 4.55}, "its_peak": {"eV": 86, "Å²": 14.5}, "BEB_rate_coefficient_for_Maxwellian_electrons_m³_per_s": {"kT = 2 eV": 3.1e-16, "kT = 3 eV": 2.4e-15, "kT = 5 eV": 1.6e-14, "kT = 10 eV": 8.7e-14}, "agreement": "Its first level, at 9.31 eV, is 1% above ωB97M-V's vertical ionisation energy. Its peak is 14% above that on Hartree–Fock's levels, and its rate at kT = 3 eV is 7% above theirs."}, "in_ωB97M-V": {"dipole_moment_D": 0.0, "mean_polarisability_Å³": 10.2}, "atoms_in_ωB97X-D3(BJ)_Å": "F 0.000 0.000 0.000; C -1.196 -0.623 0.033; C -2.344 0.142 0.137; C -3.576 -0.499 0.172; C -3.613 -1.880 0.100; F -4.809 -2.503 0.133; C -2.465 -2.644 -0.005; C -1.233 -2.003 -0.038; H -2.268 1.221 0.190; H -4.500 0.060 0.253; H -2.540 -3.723 -0.059; H -0.308 -2.563 -0.117", "run_times": ["ωB97X-D3(BJ) relaxations of a neutral species, with its vibrations, and its single points in four functionals and with spin–orbit coupling, and its ions at that structure, its Hartree–Fock orbitals and its dipole in small fields, in PySCF (12 atoms): 575 s on 8 vCPUs (AMD EPYC).", "ωB97X-D3(BJ) single points of a neutral and its cation, with the neutral's Hartree–Fock orbitals and G0W0 levels, in PySCF (12 atoms): 80 s on 4 vCPUs (AMD EPYC)."]}